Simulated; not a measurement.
{"film": "amorphous In–Ga oxide (In:Ga = 3:1)", "defect": "an oxygen vacancy", "method": "Plane-wave PAW DFT in VASP 6.6.1, with the potentials In_d, Ga_d_GW, Zn, O and H, at 450 eV, in a periodic amorphous cell of about 72 metal atoms, made self-consistent at the one k-point (¼, ¼, ¼). Each run begins with a rough one in PBEsol, which in a charged cell gives a BRMIX warning, as it starts from neutral atoms. Every run is a single point at a structure that r²SCAN relaxed in our DFT code, in a cell that a learned potential had quenched. A defect's structure is a minimum from a search about one site. It needn't be the lowest there, nor its charge the stable one. The cell has one defect for about 100 O, and a uniform background cancels any charge. Its O are matched to the perfect film's by the least movement, which also names any vacant site, and a distance from the defect is from the nearest of that site and its H. r²SCAN and LAK are meta-GGAs, and HSE06 is a screened hybrid. A quadrupole coupling, as NMR sees it, is C_Q = eQV_zz/h, where V_zz is the largest principal value in size of the electric field gradient at the nucleus, with the atoms at rest and no spin. η is that tensor's asymmetry, from 0 to 1, and near 1 the sign of C_Q means little. Q is 2.85783 for ²H, −25.58 for ¹⁷O, 772 for ¹¹⁵In, 107 for ⁷¹Ga and 122 for ⁶⁷Zn, in mb (Pyykkö, Mol. Phys. 116, 1328, 2018), the last good to 8%. The cores are frozen, so their polarisation is left out. The atoms described are any H, any hydroxyl's O, the nearest metal to any H on metal and, where electrons are trapped, the nearby metal or pair of metals whose spheres gain most s electrons in r²SCAN. Beside an H, those must also match the metals that hold the electrons in our DFT code. If that leaves no O or no metal, the most changed one is added, which is that within 4 Å whose 1s level the defect moves most, up or down. In, Ga and Zn count as bonded to O within 2.65, 2.35 and 2.5 Å, and to H within 2.45, 2.2 and 2.25, and H to O within 1.3.", "film's_making": "The film is modelled by 8 cubic, periodic and stoichiometric cells of 180 atoms, with no surface and no hydrogen of their own. A learned potential cooled each from a melt, at 10 K/ps from 1,900 to 700 K, at no pressure. r²SCAN relaxed the cells to zero pressure, though a cube keeps a shear stress of about 1 GPa, and aged them: it put a vacancy (neutral, and +2) or a proton at each O, or a hydride beside each metal atom, relaxed, undid that and relaxed again, and kept any form that was over 0.04 eV lower with no O–O or metal–metal bond. A wider search can still find lower ones. A sputtered or ALD film isn't made so, and its structure may differ.", "known_errors": "Against PySCF's r²SCAN with all electrons in 11 small molecules, the gradients at In, Ga and Zn were on average 10 to 12% too small with the usual potentials, and 2 to 4% with semicore ones, which free the next s and p shells. With either they were about 4% too small at O, and 3% too large at H. In four cells of amorphous InGaZnO₄, semicore potentials raised In's by 10%, Ga's by 9% and Zn's by 4%. No value here is corrected for that. In five defects' cells with the usual potentials, a cutoff of 600 eV or four k-points moved an element's in r²SCAN by under 1% on average. No larger cell was tried, and no second code has repeated a film.", "lab_check": "Against seven measured couplings of Zn, Ga and O in crystalline oxides and hydroxides, r²SCAN's median miss was 20%, which misses our bar of 15%, LAK's 20% and HSE06's 18%. r²SCAN's were 20 to 26% too small at three Ga, 43% at the one Zn, and up to 17% too large at three O. With semicore potentials, which we tried afterwards, its median miss was 18%. We found none at In or H, or in a film.", "series": "Quadrupole couplings: oxygen vacancies in amorphous In–Ga oxide (In:Ga = 3:1)", "cell": {"name": "cell 4, site 170", "atoms_with_no_defect": "In54 Ga18 O108", "side_Å": 13.26, "film's_density_g/cm³": 6.51}, "charge": "+2", "metals_about_the_vacant_site_in_the_perfect_film": "In3", "atoms_within_4_Å_of_the_defect_or_described_below,_by_their_numbers_in_this_cell,_xyz_in_Å": "the vacant site: 0.00 0.00 0.00; O 170: 0.31 -1.99 0.01; In 23: -1.05 -1.23 1.46; In 20: -1.63 1.49 -0.66; In 12: 1.57 -1.14 -1.27; O 121: -2.59 0.09 0.60; O 114: -1.78 -0.25 -1.98; O 98: 2.45 -0.20 1.16; O 128: -0.48 0.51 2.67; O 160: 1.96 0.73 -1.88; O 76: -0.08 2.55 -1.60; O 93: -1.05 2.98 0.91; O 102: 0.47 -2.17 2.72; O 117: -2.19 -2.80 0.21; In 19: 1.62 -0.40 3.19; In 42: 3.17 1.68 0.48; In 2: -3.22 -1.44 -1.06; O 112: 0.55 -2.08 -2.99; In 0: 0.15 2.61 2.62; O 77: 1.79 3.05 1.28; In 24: -0.35 -3.81 -0.66; In 27: 0.81 1.79 -3.37", "nuclei": [{"nucleus": "¹⁷O of atom 170", "is": "the most changed O within 4 Å", "neighbours_(and_how_many_O_each_metal_has)": "In at 1.99 Å (4 O), In at 2.05 Å (5 O), In at 2.13 Å (6 O)", "from_the_defect_Å": 2.01, "in_the_perfect_film": "In at 1.99 Å (5 O), In at 2.06 Å (5 O), In at 2.17 Å (6 O)", "moved_from_there_Å": 1.1, "in_the_perfect_film_in_r²SCAN": {"C_Q_MHz": 5.51, "η": 0.19}, "C_Q_MHz": {"r²SCAN": 5.63, "LAK": 5.21, "HSE06": 5.93}, "η": {"r²SCAN": 0.35, "LAK": 0.41, "HSE06": 0.31}}, {"nucleus": "¹¹⁵In of atom 20", "is": "the most changed metal within 4 Å", "neighbours": "O at 2.07, 2.11, 2.11, 2.19 and 2.25 Å; nearest metal In at 3.16 Å", "from_the_defect_Å": 2.31, "in_the_perfect_film": "O at 2.10, 2.14, 2.18, 2.18, 2.22 and 2.30 Å; nearest metal In at 3.22 Å", "moved_from_there_Å": 0.23, "in_the_perfect_film_in_r²SCAN": {"C_Q_MHz": 201, "η": 0.9}, "C_Q_MHz": {"r²SCAN": -177, "LAK": -174, "HSE06": -189}, "η": {"r²SCAN": 0.68, "LAK": 0.68, "HSE06": 0.68}}], "other_atoms_within_4_Å": {"columns": "the atom (and its neighbours), its distance from the defect in Å, C_Q in MHz in the perfect film in r²SCAN, the same here in r²SCAN, LAK and HSE06, and η here in r²SCAN", "rows": ["In 23 (6 O) 2.18 -215 107 105 111 0.40", "In 12 (4 O, was 5 O) 2.32 404 311 309 325 0.98", "O 121 (In4) 2.66 -2.95 2.70 2.54 2.81 0.95", "O 114 (In3) 2.68 6.01 5.88 5.38 6.21 0.11", "O 98 (In3) 2.72 3.85 2.82 2.58 3.07 0.32", "O 128 (In4) 2.76 3.38 3.71 3.54 3.84 0.60", "O 160 (In3, was In4) 2.81 -1.93 3.86 3.55 4.08 0.90", "O 76 (In4) 3.01 3.04 3.16 2.93 3.28 0.66", "O 93 (In4) 3.29 -1.89 2.42 2.29 2.49 0.50", "O 102 (In4) 3.51 -1.07 1.48 1.47 1.52 0.41", "O 117 (In4) 3.56 -0.85 -2.71 -2.59 -2.85 0.31", "In 19 (6 O) 3.60 218 183 182 191 0.85", "In 42 (5 O) 3.62 182 183 183 195 0.39", "In 2 (5 O) 3.68 -260 -244 -241 -259 0.43", "O 112 (In4) 3.68 2.61 -3.61 -3.51 -3.76 0.92", "In 0 (6 O) 3.70 159 181 179 190 0.77", "O 77 (In3Ga) 3.76 2.32 2.36 2.17 2.55 0.29", "In 24 (5 O) 3.88 -425 -313 -308 -333 0.69", "In 27 (5 O) 3.90 189 -165 -163 -175 0.94"]}, "run_times": ["r²SCAN ground state, with core levels and field gradients, in VASP, 2 runs (179 to 180 atoms): 371 to 552 s each on 16 vCPUs (AMD EPYC).", "LAK ground state, with core levels and field gradients, in VASP (179 atoms): 1,170 s on 16 vCPUs (AMD EPYC).", "HSE06 ground state, with core levels and field gradients, in VASP (179 atoms): 3,492 s on 16 vCPUs (AMD EPYC)."]}